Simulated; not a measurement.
{"formula": "W2Ir3B5", "space_group": "Imm2", "property": "Bader charges", "method": {"name": "r²SCAN, with Bader's analysis of the density", "program": "our DFT code", "known_error": "In our tests on over 100 crystals, our DFT code's and VASP's mean charges of an element differed by 0.01 e in the median, and by about 0.3 e at most, in perchlorates, where our DFT code's match a calculation with all the electrons."}, "notes": ["Sites are numbered by element in the order of the structure's list, and are given only where an element's atoms differ by 0.05 e or more.", "A Bader charge is not an oxidation state: in a salt it's usually smaller, and in an alloy it also counts how the atoms share the space.", "Our own script averages the atoms' charges, and gives any maximum of the density on a bond between two like atoms of a non-metal or metalloid to those atoms.", "Electrons between the atoms, as in an electride, count as an atom's unless the density has a maximum there.", "The values leave out spin–orbit coupling."], "structure": {"cell": {"a": 2.881, "b": 15.703, "c": 4.701}, "sites": [["W", "4d", 0, 0.3485, 0], ["Ir", "2a", 0, 0, 0.4978], ["Ir", "4d", 0, 0.0947, 0], ["B", "2b", 0, 0.5, 0.6553], ["B", "4d", 0, 0.2208, 0.8002], ["B", "4d", 0, 0.2215, 0.2001]], "relaxed_in": "r²SCAN", "starting_structure": "a calculated one from the Materials Project"}, "values": {"mean_charges_e": {"W": 1.25, "Ir": -0.52, "B": -0.19}, "charges_of_unlike_sites_e": {"Ir1": -0.67, "Ir2": -0.44, "B1": 0.24, "B2": -0.3, "B3": -0.29}, "mean_basin_volumes_Å3": {"W": 11.9, "Ir": 16.2, "B": 6.8}}, "ground_state": {"method": "r²SCAN", "program": "our DFT code", "energy_above_hull_meV_per_atom": 0, "magnetic_order": "none"}, "run_times": {"this_property": ["Our DFT code, r²SCAN single point with Bader charges (10 atoms, 972 k-points): 50 s on 4 vCPUs (AMD EPYC)."]}}